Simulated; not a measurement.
{"formula": "TcCl4", "space_group": "Pbca", "property": "relaxed structure and formation energy", "method": {"name": "r²SCAN+rVV10", "program": "dft", "known_error": "On crystals of molecules or chains in our tests, it missed measured formation enthalpies by 0.07 eV per atom and volumes by 3% on average. Its competing phases and elements may have used any of our builds. Put on one zero, their energies agreed within 0.13 meV per atom in nine of ten, but about one magnetic run in fifty ended in another state."}, "notes": ["A learned potential took the relaxation's first steps, and DFT finished it. No distortion of lower symmetry was looked for, except any that an order of spins or orbitals brings, so the crystal may be unstable against one.", "The hull is built from a list of measured and predicted phases of these elements, in the same method. Most of those were relaxed by a learned potential and then loosely by DFT, which in a few left the potential's cell as it was.", "In our tests the cohesive energies of 22 transition metals missed by 0.4 eV per atom on average, and a compound carries its elements' errors in proportion.", "The density takes Tc's mass number as 98.", "A label such as Cl1 counts that element's sites, in the structure's order.", "The formation energy is relative to hcp Tc and Cl₂ molecules.", "Technetium has no stable isotope, so this crystal is radioactive.", "Its gap is called direct or indirect in the zone of the magnetic cell, which is twice as large as the crystal's primitive cell and folds its bands.", "Without a U, the gap in r²SCAN+rVV10 of a compound with moments on an open d shell can be several times too narrow.", "r²SCAN+rVV10 can choose the wrong magnetic order, or give one to a crystal that really has none."], "caution": "Some of these results are doubtful; see the notes after them.", "values": {"formation_energy_eV_per_atom": -1.04, "energy_above_hull_meV_per_atom": 0, "cohesive_energy_eV_per_atom": 3.42, "band_gap_eV": 1.59, "gap_is_direct": true, "least_direct_gap_eV": 1.59, "density_g_per_cm3": 3.28, "volume_Å3_per_atom": 24.29, "magnetic_order": "antiferromagnetic", "kind_of_order_is_decided_in_this_method": true, "net_moment_μB_per_formula_unit": 0.0, "dimensions_of_bonding": 1, "is_polar": false, "nearest_neighbours_Å": {"Tc–Cl": 2.24}, "neighbours": {"Tc": "6 Cl (2 at 2.24, 2 at 2.38 and 2 at 2.49 Å) [TcCl₆ octahedron, uneven bonds, angles 84 to 95°]", "Cl1": "1 Tc at 2.24 Å", "Cl2": "2 Tc at 2.38 and 2.49 Å (96° apart)", "Cl3": "2 Tc at 2.38 and 2.49 Å (96° apart)", "Cl4": "1 Tc at 2.24 Å"}, "shortest_distances_of_other_pairs_Å": {"Tc–Tc": 3.62}, "lowest_mixture_of_other_formulas": [{"formula": "TcCl3", "space_group": "R-3m", "share_of_atoms": 0.533, "formation_energy_eV_per_atom": -0.983, "structure_is_from": "the Materials Project"}, {"formula": "TcCl6", "space_group": "P-31m", "share_of_atoms": 0.467, "formation_energy_eV_per_atom": -0.747, "structure_is_from": "Alexandria"}], "energy_above_that_mixture_meV_per_atom": -167}, "measured": ["Measured at an unlisted temperature: a = 6.030 Å, b = 11.650 Å and c = 14.060 Å (Elder and Penfold, Inorganic Chemistry 5, 1197, 1966; COD 4344264). The relaxed volume is 1.6% smaller. In the measured cell, the relaxed fractional coordinates put every atom within 0.06 Å of its measured place.", "Measured: density 3.3 g/cm³.", "Measured: volume 24.14 Å³/atom (100 K, diffraction).", "Measured: volume 24.69 Å³/atom (diffraction)."], "structure": {"cell": {"a": 6.022, "b": 11.542, "c": 13.978}, "sites": [["Tc", "8c", 0.0962, 0.1284, 0.1782], ["Cl", "8c", 0.0544, 0.7482, 0.4303], ["Cl", "8c", 0.0778, 0.7444, 0.1917], ["Cl", "8c", 0.2294, 0.5122, 0.3084], ["Cl", "8c", 0.2468, 0.0088, 0.0695]], "relaxed_in": "r²SCAN+rVV10", "before_relaxation": {"source": "a measured one from the Crystallography Open Database", "space_group": "Pbca", "cell": {"a": 6.03, "b": 11.65, "c": 14.06}, "sites": [["Tc", "8c", 0.1016, 0.1282, 0.1791], ["Cl", "8c", 0.0474, 0.7462, 0.4291], ["Cl", "8c", 0.0739, 0.743, 0.1919], ["Cl", "8c", 0.2239, 0.5125, 0.3081], ["Cl", "8c", 0.2498, 0.0101, 0.07]]}}, "notes_on_the_results": {"notes": ["Through its 6 Cl, Tc shares edges with 2 Tc.", "The strongest bonds, judged by their lengths, form chains, and the shortest contact between those is Cl–Cl at 3.53 Å.", "Another structure of this formula, one built by analogy with a form of TcI₄, in space group P2_1/c, is level with the crystal, and has nearly the same volume.", "The relaxed crystal is itself among the listed phases, one from the Materials Project, and the Materials Project or the COD lists a sample in its space group."]}, "run_times": {"relaxation_and_ground_state": ["The learned potential PET-MAD, first guess at the structure, which DFT may not use (40 atoms): 16 s on 4 vCPUs (AMD EPYC).", "r²SCAN+rVV10 single point (40 atoms, 8 k-points, spin-polarised): 49 s on 4 vCPUs (Intel Xeon 6975P-C).", "r²SCAN+rVV10 relaxation (40 atoms, 8 k-points, spin-polarised, 9 steps): 86 s on 4 vCPUs (AMD EPYC 9R45).", "r²SCAN+rVV10 relaxation (40 atoms, 40 k-points, spin-polarised, 2 steps): 4 s on one H100 GPU.", "r²SCAN+rVV10 relaxation (40 atoms, 54 k-points, spin-polarised, 2 steps): 41 s on 16 vCPUs (AMD EPYC).", "r²SCAN+rVV10 single point, 33 runs (light settings): from 8 s (40 atoms, 12 k-points) to 28 s (80 atoms, 8 k-points, spin-polarised) on 16 vCPUs, summing to 9.5 min.", "r²SCAN+rVV10 relaxation, 2 runs (spin-polarised): 1.8 min (40 atoms, 54 k-points, 4 steps) and 2.8 min (80 atoms, 3×3×3 k-mesh, 5 steps) on 16 vCPUs (AMD EPYC).", "r²SCAN+rVV10 single point with band energies, 2 runs (80 atoms, 3×3×3 k-mesh, spin-polarised): 2.9 min (bands at 20 k-points) and 4.8 min (bands at 31 k-points) on 16 vCPUs (AMD EPYC).", "Together these used 6.2 vCPU-hours and 4 s of an H100."]}}